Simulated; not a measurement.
{"formula": "Na6CdCl8", "space_group": "Fm-3m", "property": "point defect", "of": {"defect": "Cd vacancy"}, "method": {"name": "r²SCAN supercell at one k-point, searched from several starting structures in PBEsol, corrected for its size, and set against HSE06's band edges", "program": "VASP 6.6.1, with our DFT code for the band edges and the permittivity, and pydefect 0.10.1 for the correction", "known_error": "This sort of defect wasn't checked systematically, but donors' levels deeper than 0.1 eV were 0.4 eV from measured ones on average, and anion vacancies' 0.6 eV, and localised holes were up to 0.8 eV too deep; formation energies were 0.5 eV off for Schottky and Frenkel pairs, nearly all in halides, and a like calculation of neutral oxygen vacancies was 0.8 eV off."}, "notes": ["At a charge of 0 or above, the vacancy's holes can bond the anions around it in many ways. So further starting structures brought those anions together, or moved one towards the empty site. The most promising new structures, if any, were also relaxed in r²SCAN, and count where it finds them clearly lower. A still lower one isn't ruled out.", "The remaining notes are on the crystal's structure and ground state.", "The gap of a halide in r²SCAN is typically 25 to 35% too narrow, by our tests."], "caution": "Some of these results are doubtful; see the notes after them.", "values": {"host_band_gap_eV": 5.6, "stable_charges": null, "transition_levels": [{"charges": "+1/0", "above_valence_band_eV": null, "below_conduction_band_eV": null}, {"charges": "0/-1", "above_valence_band_eV": null, "below_conduction_band_eV": null}, {"charges": "-1/-2", "above_valence_band_eV": 2.85, "below_conduction_band_eV": 2.74, "kind": "hole localised at the defect"}], "formation_energy_with_fermi_level_at_valence_band_top_eV": {"+2": 3.33, "+1": 3.24, "0": null, "-1": 4.82, "-2": 7.67}, "formation_energy_with_fermi_level_in_mid_gap_eV": 2.02, "growth_for_these_energies": {"favours_the_defect": "most", "chemical_potentials_from_elements_at_0_K_eV": {"Cd": -1.83}, "in_equilibrium_with": ["Cl₂ gas at 1000 K and 1 bar", "solid NaCl from the Materials Project"]}, "opposite_growth": {"chemical_potentials_from_elements_at_0_K_eV": {"Cd": 0.0}, "in_equilibrium_with": ["elemental Cd"], "adds_to_formation_energy_eV": 1.83}, "unpaired_electrons": {"+1": 1, "0": 0, "-1": 1, "-2": 0}, "capture_of_a_carrier": {"charge_before": -1, "captures": "electron", "zero_phonon_line_eV": 2.74, "relaxation_energy_eV": 1.81, "mean_phonon_energy_meV": 25, "huang_rhys_factor": 71.5, "classical_barrier_to_nonradiative_capture_eV": 0.12, "emission_peak_if_radiative_eV": 0.94, "emission_width_at_300_K_eV": 0.75}}, "structure": {"cell": {"a": 11.217}, "sites": [["Na", "24d", 0, 0.25, 0.25], ["Cd", "4a", 0, 0, 0], ["Cl", "8c", 0.25, 0.25, 0.25], ["Cl", "24e", 0.2361, 0, 0]], "relaxed_in": "r²SCAN", "starting_structure": "a calculated one from the Materials Project"}, "ground_state": {"method": "r²SCAN", "program": "our DFT code", "energy_above_hull_meV_per_atom": 0, "magnetic_order": "none"}, "notes_on_the_results": {"notes": ["Charges from +4 to −2 were calculated, in a supercell of 60 atoms whose images lie 11.2 Å apart. There, at one mean-value k-point, away from Γ, VASP relaxed 39 defect structures with PBEsol, and then, with r²SCAN, the best at each charge that the defect held. A relaxation stops, often at its first step in the second functional, once it is predicted to gain under 4 meV more in the first or 8 meV in the second, and that gain is counted. One that runs out of steps may have up to 50 meV left. The size correction (after Kumagai and Oba) uses a static permittivity of 5.4.", "Aligned by the mean electrostatic potential, HSE06's valence-band top lies 0.55 eV below r²SCAN's, and its conduction-band bottom 0.19 eV above r²SCAN's, whose gap is 4.86 eV with the supercell's settings. Unless it is said below, a deep level stays put while those edges move, so its depth changes by that edge's shift.", "The charges' crossing (+1/−2) lies 1.48 eV above the valence-band top. At the level (−1/−2) the hole is localised on a pair of Cl that were 4.19 Å apart. Its energy is taken from the orbital that it empties, in the distorted cell with that orbital filled, since r²SCAN would spread it out, and moves with the valence-band top from r²SCAN to HSE06.", "At a charge of −2, its 6 nearest Cl (at first 2.65 Å away) move about 0.3 Å outwards. At a charge of +1, with one unpaired electron and 96% of the atoms' spin on three Cl, one Cl atom nearby moves 2.4 Å, into the empty site, and then has 2 Cl at 2.28 Å. At a charge of −1 the defect has the localised hole. It is shared by two Cl, which close from 4.19 to 2.76 Å and hold 50% of its orbital each.", "At a charge of +2 it or the atoms near it can rearrange, but the best such structure that was found misses being stable by 0.09 eV where it comes nearest: one Cl atom nearby moves 2.5 Å, into the empty site, and then has 4 Cl at 2.32 Å.", "At a charge of −1 the defect can capture an electron from the conduction-band bottom, which frees 2.74 eV. The atoms then move, by 7.2 amu^½ Å in mass-weighted distance, and give 1.81 eV to phonons, so the emission peaks at 0.94 eV. Of that relaxation, 0.38 eV is the correction for the cell's size, mostly for the ions' polarisation beyond it. The motion and its forces are only those within the cell. By the forces that set off that motion, the phonons' mean energy is 25 meV, and so the Huang–Rhys factor is 71. That makes the band 0.50 eV wide at half its height in the cold, and 0.75 eV at 300 K. The two states' parabolas cross 0.12 eV up, which is the classical barrier to capture without light. Any error in HSE06's gap passes into these energies. Stiff modes rule the phonons' mean energy, so the Huang–Rhys factor is a lower bound. The electron is taken from its band's edge, though by this method it first traps itself in this crystal, by 0.87 eV, which would lower the zero-phonon line by as much. In our tests in GaN, this method's emission peaks were 0.15 to 0.9 eV too low.", "The closed shell at a charge of 0 came out unstable beside a stable open one, from whose structure it wasn't started. So a lower form or spin of it may have been missed, and its energy and levels aren't settled. With the Fermi level at the conduction-band bottom, Na on Cd's site and a distant vacancy of Na together cost 1.1 eV less, so there this vacancy may turn into such a pair. By this method a hole also traps itself in the perfect crystal, by 0.76 eV, so no more than the rest of its depth binds it to the defect.", "These numbers aren't settled, and are only for information. The charges that came out stable are +1, −1 and −2. With the Fermi level at the valence-band top, the formation energy came out at 4.14 eV at a charge of 0. Counted from the valence-band top, the runs put the level (+1/−1) at 0.79 eV.", "Cl₂ is taken as no richer than at 1000 K and 1 bar, and all else is at 0 K. With the Fermi level less than 1.76 eV below the conduction-band bottom its energy is below zero, so it would form until it had pushed the Fermi level back.", "Its structure at a charge of 0 isn't described here, and may differ by bonds that are broken or made. Only the nearest neighbours are listed, so longer bonds may be left out. HSE06 often makes so wide a gap too narrow, by a few tenths of an eV or, in the widest, by over 2 eV, so levels may lie further from one edge or both than is given, and one just inside the true gap may be missed. The edges' error also passes into the formation energies of charged states, and of those with a shallow or localised carrier."]}, "run_times": {"this_property": ["Our DFT code, r²SCAN single point (15 atoms, 3×3×3 k-mesh): 8 s on 4 vCPUs (AMD EPYC).", "Our DFT code, HSE06 single point (15 atoms, 16 k-points): 18 s on 16 vCPUs (AMD EPYC).", "Our DFT code, r²SCAN single point with band energies (15 atoms, 4×4×4 k-mesh, bands at 4 k-points): 8 s on 4 vCPUs (AMD EPYC).", "Our DFT code, r²SCAN DFPT Γ-point phonons, permittivity and Born charges with their ground state (15 atoms, 3×3×3 k-mesh, further k-points of its own for the field's response): 25 s on 16 vCPUs (AMD EPYC).", "pydefect, finite-size charge corrections, 40 runs: 2 to 4 s each on 4 vCPUs, summing to 95 s.", "Its runs, timed or not, include those on the perfect crystal, and any on an element, but not those behind its hull of competing phases."]}}